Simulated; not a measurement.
{"formula": "Tl2PbOsO6", "space_group": "R-3", "property": "refractive index and optical absorption", "method": {"name": "r²SCAN by independent particles, moved to HSE06's gap, without excitons, local fields, phonons or spin–orbit coupling", "program": "dft", "known_error": "In our tests on 54 crystals with direct gaps over 1.2 eV, it missed the refractive index measured below the gap by 3% on average, while Abbe numbers were about a quarter too high, and absorption near the edge was often only half the measured."}, "notes": ["If p, d or f levels of Tl, Pb and Os form a band edge, spin–orbit coupling mixes them, which can brighten a weak or forbidden transition, though not one that parity forbids.", "The onsets share the error of HSE06's gap. In our tests on 13 compounds of Ru, Rh or Os without moments, to which it gave under 2.3 eV, HSE06's gap was always wider than the measured one, by 0.35 eV on average.", "The remaining notes are on the crystal's structure and ground state.", "The ground state's two gaps alone don't show whether spin–orbit coupling has inverted the bands.", "With spin–orbit coupling a gap in r²SCAN is usually too narrow, unless the bands are inverted, so it needn't be nearer the real one than the gap without."], "caution": "Some of these results are doubtful; see the notes after them.", "values": {"refractive_index_at_long_wavelengths": 3.79, "electronic_permittivity": 14.4, "refractive_index_at_589_nm": 2.52, "refractive_index_at_589_nm_by_polarisation": {"across c": 2.52, "along c": 2.56}, "birefringence_at_long_wavelengths": 0.085, "birefringence_at_589_nm": 0.033, "abbe_number": null, "onset_of_direct_absorption_at_1_per_μm_eV": 0.92, "onset_above_band_gap_eV": 0.36, "onset_of_direct_absorption_at_10_per_μm_eV": 1.25, "direct_absorption_at_589_nm_per_μm": 52, "efficiency_of_an_ideal_solar_cell_0.5_μm_thick_by_direct_absorption_percent": 13.7}, "structure": {"cell": {"a": 6.188, "c": 13.946}, "sites": [["Tl", "6c", 0, 0, 0.2524], ["Pb", "3a", 0, 0, 0], ["Os", "3b", 0, 0, 0.5], ["O", "18f", 0.0657, 0.4535, 0.2445]], "relaxed_in": "r²SCAN", "starting_structure": "a calculated one, made by putting other elements into a structure from the Materials Project or the Crystallography Open Database and relaxing it with the learned potential PET-OMat"}, "ground_state": {"method": "r²SCAN", "program": "dft", "energy_above_hull_meV_per_atom": 55, "magnetic_order": "none"}, "notes_on_the_results": {"notes": ["Every transition is moved up by 0.39 eV, which makes the least direct gap 0.86 eV, as in HSE06. The band gap in HSE06 is 0.56 eV, and without phonons nothing is absorbed between the two.", "The transition across r²SCAN's least direct gap, at Γ, is forbidden or nearly so: its Kane energy 2|p|²/m is under 0.01 eV. The first transition at that point whose mean Kane energy is 1 eV or more lies 0.57 eV higher.", "The polarisations' onsets lie close together: their spread, from where one reaches 1 per μm to where all do, is 0.01 eV.", "Up to 8 eV, the mean ε₂, smoothed by 0.1 eV, has peaks of 26 at 1.7 eV and 6.0 at 5.0 eV.", "Light of 589 nm lies above the direct gap, so the index there is the real part of a complex one, which we haven't tested and which can change fast with the wavelength. The mean index doesn't rise from 656 nm to 486, where it is 3.26 and 2.10, so it has no Abbe number.", "Sunlight (AM1.5G) offers 64.2 mA/cm² above the band gap of 0.56 eV, of which a film 500 nm thick on a mirror, with no reflection at its front, absorbs 51.2 by direct transitions. With only the radiative loss of a perfect absorber with that gap, a film's efficiency would be 13.7%.", "Spin–orbit coupling, which is left out, narrows the least direct gap by 0.09 eV, and may move the onsets by as much.", "Spin–orbit coupling may invert these bands, which would make this spectrum's edge false.", "The remaining notes are on the crystal's structure and ground state.", "In r²SCAN, a gap as narrow as this crystal's is often half the real one, or less."]}, "run_times": {"this_property": ["HSE06 single point with band energies, 2 runs (10 atoms, 98 k-points): 26 s (bands at 3 k-points) and 26 s (bands at 9 k-points) on 16 vCPUs (AMD EPYC).", "HSE06 single point (10 atoms, 98 k-points): 14 s on 16 vCPUs (AMD EPYC).", "r²SCAN single point with independent-particle optics (10 atoms, 6×6×6 k-mesh, 84 bands, k·p interpolation between the k-points): 41 s on 4 vCPUs (AMD EPYC).", "r²SCAN single point with independent-particle optics (10 atoms, 6×6×6 k-mesh, 1 k-point for the optics, 18 empty bands): 13 s on 4 vCPUs (AMD EPYC).", "Together these used 21 vCPU-minutes."]}}